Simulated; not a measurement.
{"formula": "SrHfTeO6", "space_group": "P-31c", "property": "large polarons", "method": {"name": "r²SCAN, by Fröhlich's model and Feynman's solution of it, from the band masses, the Born charges and the vibrations at Γ", "program": "dft", "known_error": "In our tests on six simple semiconductors and halides, the electrons' coupling lay within 20% of the value that follows from measurements in five (listed by Devreese, arXiv:cond-mat/0004497) and was half of it in CuCl (whose measured phonon we took from memory), and holes, edges of d or f bands and compounds of Pb, Bi or Po weren't tested."}, "notes": ["Spin–orbit coupling is left out. Where an edge is made of the levels of Hf or Te, other than s levels, it can change that carrier's mass severalfold, and the other values change with the mass.", "Masses are in electron masses, at the polar phonons' energy from each band edge, and α is the Fröhlich coupling. The model leaves out short-range forces, which can trap a carrier whatever its α.", "The remaining notes are on the crystal's structure and ground state.", "The gap in r²SCAN is typically 20 to 30% too narrow, by our tests."], "values": {"electron_frohlich_coupling": 2.74, "electron_polaron_binding_meV": 162, "electron_polaron_mass_m_e": 1.2, "hole_frohlich_coupling": 5.81, "hole_polaron_binding_meV": null, "hole_polaron_mass_m_e": null, "mean_longitudinal_polar_phonon_meV": 58}, "structure": {"cell": {"a": 5.388, "c": 10.554}, "sites": [["Sr", "2b", 0, 0, 0], ["Hf", "2c", "1/3", "2/3", 0.25], ["Te", "2d", "2/3", "1/3", 0.25], ["O", "12i", 0.0217, 0.3886, 0.6468]], "relaxed_in": "r²SCAN", "starting_structure": "a calculated one from the Alexandria database"}, "ground_state": {"method": "r²SCAN", "program": "dft", "energy_above_hull_meV_per_atom": 12, "magnetic_order": "none"}, "notes_on_the_results": {"notes": ["ε∞ is 3.34 and ε₀ is 10.4, and 1/ε∞ − 1/ε₀, as a mean over directions, is 0.203. The longitudinal polar modes that screen most lie between 19 and 88 meV. One mean stands for them only roughly.", "Electrons, at Γ: the conductivity mass is 0.64, and α uses ⟨√m⟩² = 0.68. Summed over the polar modes, α is 2.74, and with a mean phonon of 57 meV the length √(ħ/2mω) is 9.9 Å. The polaron is bound by 162 meV, and its mass is 1.2. By direction and band, the masses run from about 0.50 to 1.6 or more, so one mass stands for them only roughly.", "Holes, at M: the conductivity mass is 3.1, and α uses ⟨√m⟩² = 3.2. Summed over the polar modes, α is 5.81, and with a mean phonon of 58 meV the length √(ħ/2mω) is 4.6 Å. The polaron is bound by 374 meV, and its mass is 19. The polaron's binding and mass count as no value, since so strongly coupled a carrier may well trap itself and hop, which a large polaron's model doesn't describe. Another valley at Γ, 0.14 eV further from the gap, is left out."]}, "run_times": {"this_property": ["r²SCAN DFPT Γ-point phonons, permittivity and Born charges with their ground state (18 atoms, 48 k-points, further k-points of its own for the field's response): 72 s on 16 vCPUs (Intel Xeon).", "r²SCAN single point with band energies, 2 runs (18 atoms, 48 k-points): 7 s (bands at 56 k-points) and 18 s (bands at 98 k-points) on 16 vCPUs.", "r²SCAN single point with band energies, 2 runs (18 atoms, 48 k-points, bands at 3 k-points): 17 to 24 s each on 4 vCPUs (Intel Xeon).", "Together these used 29 vCPU-minutes."]}}